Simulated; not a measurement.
{"formula": "Mg2TaN3", "space_group": "Cmc2_1", "property": "orbital make-up of the electronic states", "method": {"name": "r²SCAN, with Löwdin's projections of the states", "program": "our DFT code", "known_error": "In our tests on 61 crystals, our DFT code and VASP agreed within 0.05 eV on a centre and 1 point on a share nine times in ten, but another choice of orbitals often changes a share by 10 to 60% of itself, and typically moves a centre by 0.1 eV, or by 0.3 for an early metal's d and 0.7 for a metal's p."}, "notes": ["Our DFT code projects the states on free atoms' orbitals, made orthogonal by Löwdin's method, and our own script averages over energy, so counts and shares are approximate.", "A shell's centre is the mean energy of the middle 80% of its filled states, over all its element's atoms, and its marks are the means around their 10% and 90% points. Its count includes its share of the bonds, so a formally empty shell has one too.", "What a shell has below the lowest energy that is counted, as in the 2s bands of N, O and F, is left out, so its count can be short.", "Energies are from the valence-band top, and states are counted down to −12 eV. A shell may have gaps between its marks, so its centre is a mean and needn't be a level. Weight in a distant band can pull a mark far out, and the centre too.", "The shares of the highest filled and the lowest empty state are means over any states that are degenerate with them. Those within 0.3 eV can differ, since a flatter band nearby can outweigh that state.", "The rest of the states lies in shells that aren't named, such as most elements' outer s, or in no orbital, as between the atoms. Most metals' empty p shells aren't projected on, so their neighbours' counts and shares take in part of that weight.", "These states are calculated without spin–orbit coupling, which would split Ta 5d.", "The remaining notes are on the crystal's structure and ground state.", "The gap in r²SCAN is typically 20 to 30% too narrow, by our tests."], "values": {"filled_shells": {"Ta 5d": {"electrons_per_atom": 2.8, "centre_eV": -2.85, "lower_mark_eV": -4.0, "upper_mark_eV": -1.3}, "N 2p": {"electrons_per_atom": 4.6, "centre_eV": -1.83, "lower_mark_eV": -3.7, "upper_mark_eV": -0.4}}, "shares_within_0.3_eV_of_the_valence_band_top_percent": {"N 2p": 94, "Ta 5d": 2, "the rest": 4}, "shares_within_0.3_eV_of_the_conduction_band_bottom_percent": {"Ta 5d": 64, "N 2p": 20, "the rest": 16}, "shares_of_the_highest_filled_state_percent": {"N 2p": 95, "Ta 5d": 2, "the rest": 3}, "shares_of_the_lowest_empty_state_percent": {"Ta 5d": 64, "N 2p": 15, "the rest": 20}}, "structure": {"cell": {"a": 10.123, "b": 5.94, "c": 5.259}, "sites": [["Mg", "8b", 0.1696, 0.1612, 0], ["Ta", "4a", 0, 0.3321, 0.4995], ["N", "4a", 0, 0.3498, 0.876], ["N", "8b", 0.1557, 0.176, 0.3994]], "relaxed_in": "r²SCAN", "starting_structure": "a calculated one from the Materials Project"}, "ground_state": {"method": "r²SCAN", "program": "our DFT code", "energy_above_hull_meV_per_atom": 53, "magnetic_order": "none"}, "notes_on_the_results": {"notes": ["The remaining notes are on the crystal's structure and ground state.", "The crystal lies 53 meV per atom above another structure of this formula, one built by analogy with a form of Mg₂NbN₃, in space group C2/m."]}, "run_times": {"this_property": ["Our DFT code, r²SCAN single point with density of states (12 atoms, 5×5×5 k-mesh, 11×11×11 k-mesh for the density of states): 19 s on 16 vCPUs (AMD EPYC)."]}}